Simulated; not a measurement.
{"formula": "C2H6TeI2", "space_group": "C2/c", "property": "band gap", "method": {"name": "HSE06, without phonons or spin–orbit coupling, but for the values that name the coupling", "program": "dft", "known_error": ""}, "notes": ["HSE06's band edges were sought on its k-mesh, at points where the ground state's bands lie at or near their edges, and where its own levels pointed to a narrower gap. So a place that symmetry doesn't fix is usually taken from those bands, and is only rough.", "The change that spin–orbit coupling makes to the gap is from HSE06 made self-consistent with it.", "Coordinates of k are in the reciprocal axes of the conventional cell."], "values": {"band_gap_eV": 2.23, "gap_type": "indirect, but nearly direct", "valence_top_at": "zone-boundary point k = (0.5, 0.5, 0)", "conduction_bottom_at": "near k = (0.25, 0.9, 0.26)", "least_direct_gap_eV": 2.25, "least_direct_gap_at": "near k = (0.33, 1, 0.17)", "band_gap_with_spin_orbit_eV": 2.09, "least_direct_gap_with_spin_orbit_eV": 2.11}, "structure": {"cell": {"a": 7.226, "b": 15.321, "c": 7.258, "beta": 96.48}, "sites": [["C", "8f", 0.1607, 0.1774, 0.1183], ["H", "8f", 0.0749, 0.2007, -0.0044], ["H", "8f", 0.1971, 0.2295, 0.2175], ["H", "8f", 0.2161, 0.3569, 0.9176], ["Te", "4e", 0, 0.0841, 0.25], ["I", "8f", 0.2069, 0.4094, 0.4345]], "relaxed_in": "r²SCAN+rVV10", "starting_structure": "a measured one from the Crystallography Open Database"}, "ground_state": {"method": "r²SCAN+rVV10", "program": "dft", "energy_above_hull_meV_per_atom": 57, "band_gap_eV": 1.85, "band_gap_with_spin_orbit_eV": 1.72, "magnetic_order": "none"}, "run_times": {"this_property": ["HSE06 single point with band energies, 2 runs (22 atoms): 15 s (12 k-points, bands at 3 k-points) and 53 s (36 k-points, bands at 5 k-points) on 16 vCPUs.", "HSE06+SOC single point with band energies (22 atoms, 12 k-points, bands at 3 k-points): 2.1 min on 16 vCPUs (AMD EPYC).", "Together these used 51 vCPU-minutes."]}}